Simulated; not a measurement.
{"material": "Ti₂AlC on c-BN(110)", "family": "contacts to nitride semiconductors", "design": {"semiconductor": "c-BN", "face": "(110)", "contact": "Ti2AlC"}, "name": "Ti₂AlC on c-BN(110)", "semiconductor": "c-BN", "semiconductor_face": "(110)", "contact": "Ti2AlC", "contact_structure": "MAX phase", "contact_space_group": "P6_3/mmc", "spin": "none, so any magnetic order is left out", "terminating_element": null, "segregated_element": null, "method": "Periodic cells of alternating semiconductor and contact, each with two interfaces and its own orientation of the contact, which takes the strain. The learned potential PET-MAD chose each cell's endings and arrangement. Our DFT code then relaxed all but the semiconductor's middle in r²SCAN (PAW, 480 eV). A barrier joins r²SCAN's Fermi level to the bulk's HSE06 band edges through the electrostatic potential in that middle, with spin–orbit coupling in the valence edge. It and the interface energy are means of the cell's two interfaces. The interface energy is against the bulk semiconductor and the strained contact, whose strain energy is the learned potential's, at the chemical potentials given, which are in the middle of any range that is left free, and against the pure element for any added atoms. That with no reservoir has each cell at the potentials that favour it least, of those that the two crystals allow. A relaxation has settled once its forces are under 0.12 eV/Å and the next step promises under 0.03 eV, or once they are under 0.35 eV/Å and two steps have gained under 0.03 eV.", "check_against_measurements": {"summary": "This method failed its comparison with measurements on such contacts. Against published electron barriers of 13 contacts on GaN and AlN, it was 1.16 eV off (root mean square), though studies of n-type and p-type layers differ by more than that among themselves. Within one study, the difference between two contacts was 1.00 eV off, which is worse than the 0.42 eV of predicting none. AlGaN₂, BN, most compounds and interface energies are unchecked. That comparison came before the search was made to favour stoichiometric faces, and a rerun of most of its cases was still worse than predicting none. The calculated gaps of GaN and AlN are 3.15 and 5.61 eV, against a measured 3.43 (Liu et al., MRS Proceedings) and 6.02 (Physical Review B 82, 075208, 2010). So these values are this method's, and aren't known to be a real contact's.", "properties": {}}, "notes": ["with one cell, the barrier is that of the arrangement found, and another search could give a different one", "every interface is clean and at 0 K; the search lets the outer 3 to 4 Å of each crystal mix, which for a reactive metal can take up most or all of the contact, as that may be only 11 Å thick", "the search is short and can miss the lowest arrangement, and the barriers have no image lowering or band bending", "the k-mesh is shifted to leave out the zone's centre, so states at a band's very edge aren't sampled; a negative barrier means that the Fermi level lies in the band, and its size is rough", "VASP supplied the band edges' small steps from the k-mesh to the true extrema, and the spin–orbit shift", "in choosing the cells, any more or less N than a stoichiometric face has was priced at whichever end of the semiconductor's range of chemical potentials favours it least"], "electron_barrier_eV": 3.18, "hole_barrier_eV": 2.61, "hse06_band_gap_eV": 5.78, "interface_energy_J_per_m2": 1.7, "interface_energy_with_no_reservoir_J_per_m2": 2.82, "values_are": "means over the cells", "cells_without_a_result": 0, "barrier_standard_error_eV": 0.27, "barrier_standard_error_is": "from the 0.27 eV by which such a contact's cells usually scatter", "chemical_potentials_against_the_elements_eV": {"B": -1.32, "N": -1.32, "Ti": -0.55, "Al": -1.1, "C": -1.1}, "cells": [{"contact_face": "(0001)", "contact_strains_percent": [1.4, -3.4], "area_angstrom2": 55.4, "formula": "C21Al14B96N96Ti42", "electron_barrier_eV": 3.18, "hole_barrier_eV": 2.61, "interface_energy_J_per_m2": 1.7, "k_mesh": [6, 4, 1], "largest_force_eV_per_angstrom": 0.337, "relaxation_settled": true, "thickest_mixed_layer_angstrom": 0.0, "contact_atoms": 77, "contact_atoms_over_3.6_angstrom_from_the_semiconductors": 49, "structure_from_the_learned_potential": {"lattice_angstrom": [[-5.11, 0.0, 0.0], [-2.555, -10.84, 0.0], [0.388, 0.778, 39.041]], "species": ["Ti", "Ti", "Ti", "Ti", "Ti", "Ti", "Ti", "C", "C", "C", "C", "C", "C", "C", "Ti", "Ti", "Ti", "Ti", "Ti", "Ti", "Ti", "N", "N", "N", "B", "N", "B", "B", "B", "B", "B", "N", "N", "N", "B", "N", "B", "B", "N", "N", "B", "N", "N", "B", "B", "N", "N", "N", "B", "B", "N", "B", "B", "N", "B", "B", "N", "B", "B", "B", "B", "N", "B", "N", "N", "B", "N", "N", "N", "B", "B", "N", "N", "B", "N", "B", "B", "N", "B", "N", "N", "N", "N", "N", "N", "N", "N", "B", "B", "B", "B", "B", "B", "N", "N", "N", "N", "N", "N", "B", "B", "B", "B", "B", "B", "N", "N", "N", "N", "N", "N", "B", "B", "B", "B", "B", "B", "N", "N", "N", "N", "N", "N", "B", "B", "B", "B", "B", "B", "N", "N", "N", "N", "N", "N", "B", "B", "B", "B", "B", "B", "N", "N", "N", "N", "N", "N", "B", "B", "B", "B", "B", "B", "N", "B", "N", "B", "N", "B", "N", "B", "N", "B", "N", "B", "N", "N", "N", "B", "N", "B", "B", "N", "N", "B", "B", "B", "B", "B", "N", "N", "B", "B", "N", "N", "B", "B", "N", "N", "B", "B", "N", "N", "N", "N", "B", "B", "N", "B", "B", "N", "N", "N", "B", "B", "B", "B", "B", "N", "B", "N", "N", "N", "Ti", "Ti", "Ti", "Ti", "Ti", "Ti", "Ti", "C", "C", "C", "C", "C", "C", "C", "Ti", "Ti", "Ti", "Ti", "Ti", "Ti", "Ti", "Al", "Al", "Al", "Al", "Al", "Al", "Al", "Ti", "Ti", "Ti", "Ti", "Ti", "Ti", "Ti", "C", "C", "C", "C", "C", "C", "C", "Ti", "Ti", "Ti", "Ti", "Ti", "Ti", "Ti", "Al", "Al", "Al", "Al", "Al", "Al", "Al"], "cartesian_positions_angstrom": [[-4.221, -5.551, -13.82], [-1.687, -3.997, -13.812], [-1.676, -7.114, -13.794], [-4.22, -2.459, -13.789], [-4.234, -8.651, -13.784], [-1.692, -0.9, -13.779], [-6.773, -10.214, -13.762], [-5.937, -5.54, -12.722], [-0.845, -2.474, -12.697], [-3.405, -10.226, -12.648], [-3.397, -3.993, -12.629], [-3.391, -7.103, -12.629], [-5.924, -8.629, -12.618], [-3.384, -0.902, -12.597], [-2.543, -5.528, -11.511], [-2.562, -8.714, -11.496], [-5.127, -0.987, -11.466], [-5.122, -4.029, -11.445], [-5.1, -7.023, -11.442], [-2.536, -2.437, -11.414], [-5.094, -10.121, -11.34], [-2.55, -0.914, -9.625], [-5.116, -8.198, -9.61], [-2.549, -4.498, -9.609], [-3.859, -5.322, -9.547], [-2.558, -8.192, -9.532], [-1.25, -5.318, -9.517], [-3.83, -9.003, -9.498], [-3.845, -1.723, -9.494], [-6.399, -9.0, -9.491], [-1.261, -1.727, -9.479], [-5.108, -0.911, -9.471], [-5.106, -4.469, -9.477], [-3.843, -6.345, -8.336], [-2.558, -7.222, -8.327], [-6.384, -6.343, -8.329], [-5.111, -7.233, -8.318], [-2.554, -3.606, -8.323], [-3.825, -2.71, -8.293], [-3.844, -9.967, -8.285], [-5.112, -10.861, -8.296], [-6.38, -9.963, -8.289], [-1.282, -2.715, -8.284], [-2.554, -10.834, -8.264], [-5.106, -3.581, -8.261], [-2.556, -4.524, -7.041], [-5.11, -8.124, -7.034], [-2.559, -8.129, -7.022], [-3.837, -5.426, -7.022], [-1.272, -5.425, -7.015], [-2.555, -0.91, -7.018], [-3.837, -9.035, -7.008], [-6.384, -9.032, -7.007], [-5.11, -4.508, -7.007], [-3.83, -1.808, -6.997], [-1.28, -1.813, -6.991], [-5.112, -0.909, -6.995], [-2.553, -7.224, -5.742], [-2.556, -3.62, -5.743], [-5.108, -7.22, -5.744], [-5.112, -10.836, -5.74], [-6.389, -6.325, -5.746], [-7.667, -10.837, -5.732], [-3.828, -6.326, -5.751], [-3.826, -2.71, -5.739], [-5.108, -3.608, -5.728], [-6.39, -9.933, -5.743], [-1.285, -2.715, -5.734], [-3.837, -9.934, -5.742], [-1.274, -5.418, -4.467], [-3.835, -1.802, -4.466], [-2.556, -4.526, -4.472], [-2.557, -0.904, -4.472], [-3.835, -5.421, -4.47], [-2.557, -8.13, -4.471], [-6.389, -9.029, -4.47], [-1.278, -1.804, -4.463], [-5.113, -8.13, -4.472], [-3.834, -9.028, -4.469], [-5.114, -0.901, -4.467], [-5.11, -4.517, -4.465], [-1.278, -2.71, -3.194], [-3.832, -9.936, -3.194], [-3.832, -2.71, -3.194], [-6.387, -9.936, -3.194], [-6.387, -6.323, -3.194], [-3.832, -6.323, -3.194], [0.0, 0.0, -3.194], [-2.555, -7.227, -3.194], [-2.555, 0.0, -3.194], [-5.11, -7.227, -3.194], [-5.11, -3.613, -3.194], [-2.555, -3.613, -3.194], [-5.11, -0.903, -1.916], [-2.555, -8.13, -1.916], [-2.555, -0.903, -1.916], [-5.11, -8.13, -1.916], [-5.11, -4.517, -1.916], [-2.555, -4.517, -1.916], [-6.387, -9.033, -1.916], [-1.278, -5.42, -1.916], [-3.832, -9.033, -1.916], [-3.832, -5.42, -1.916], [-3.832, -1.807, -1.916], [-1.278, -1.807, -1.916], [-6.387, -9.936, -0.639], [-6.387, -6.323, -0.639], [-3.832, -9.936, -0.639], [-3.832, -6.323, -0.639], [-3.832, -2.71, -0.639], [-1.278, -2.71, -0.639], [-5.11, -7.227, -0.639], [-5.11, -3.613, -0.639], [-2.555, -7.227, -0.639], [-2.555, -3.613, -0.639], [-2.555, 0.0, -0.639], [0.0, 0.0, -0.639], [-5.11, -8.13, 0.639], [-5.11, -4.517, 0.639], [-2.555, -8.13, 0.639], [-2.555, -4.517, 0.639], [-2.555, -0.903, 0.639], [-5.11, -0.903, 0.639], [-3.832, -5.42, 0.639], [-3.832, -1.807, 0.639], [-1.278, -5.42, 0.639], [-1.278, -1.807, 0.639], [-3.832, -9.033, 0.639], [-6.387, -9.033, 0.639], [-3.832, -6.323, 1.916], [-3.832, -2.71, 1.916], [-6.387, -6.323, 1.916], [-1.278, -2.71, 1.916], [-3.832, -9.936, 1.916], [-6.387, -9.936, 1.916], [-2.555, -3.613, 1.916], [-2.555, 0.0, 1.916], [-5.11, -3.613, 1.916], [0.0, 0.0, 1.916], [-2.555, -7.227, 1.916], [-5.11, -7.227, 1.916], [-2.555, -4.517, 3.194], [-2.555, -0.903, 3.194], [-5.11, -4.517, 3.194], [-5.11, -0.903, 3.194], [-2.555, -8.13, 3.194], [-5.11, -8.13, 3.194], [-1.278, -1.807, 3.194], [-3.832, -9.033, 3.194], [-3.832, -1.807, 3.194], [-6.387, -9.033, 3.194], [-1.278, -5.42, 3.194], [-3.832, -5.42, 3.194], [-6.387, -9.939, 4.468], [-5.114, -3.607, 4.471], [-6.386, -6.325, 4.468], [-5.107, -7.228, 4.468], [-3.832, -6.327, 4.467], [-2.556, -10.838, 4.475], [-1.281, -2.707, 4.471], [-2.553, -7.227, 4.469], [-3.836, -2.709, 4.47], [-2.556, -3.606, 4.465], [-3.833, -9.939, 4.472], [-5.107, -10.836, 4.464], [-2.552, -4.511, 5.738], [-5.106, -8.137, 5.74], [-5.113, -4.514, 5.738], [-6.385, -9.033, 5.734], [-2.554, -8.134, 5.742], [-3.833, -5.414, 5.737], [-1.275, -5.418, 5.731], [-5.114, -0.906, 5.752], [-2.553, -0.898, 5.747], [-1.277, -1.803, 5.743], [-3.828, -9.036, 5.744], [-3.832, -1.798, 5.744], [-5.106, -7.228, 6.991], [-2.556, -7.223, 6.996], [-6.385, -6.327, 6.992], [-6.38, -9.934, 7.008], [-2.556, -3.608, 7.002], [-5.115, -3.613, 7.001], [-3.834, -6.328, 7.018], [-1.281, -2.706, 7.021], [-5.104, -10.84, 7.018], [-2.548, -10.843, 7.024], [-3.837, -2.712, 7.026], [-3.829, -9.939, 7.04], [-6.39, -9.0, 8.26], [-1.279, -5.414, 8.261], [-5.105, -4.541, 8.282], [-2.562, -8.125, 8.291], [-5.104, -8.132, 8.28], [-2.56, -4.542, 8.276], [-3.831, -5.433, 8.291], [-3.84, -1.811, 8.306], [-5.114, -0.923, 8.339], [-3.83, -9.024, 8.321], [-1.286, -1.803, 8.326], [-2.569, -0.922, 8.322], [-6.389, -9.884, 9.476], [-6.391, -6.327, 9.469], [-5.125, -7.142, 9.478], [-2.548, -3.582, 9.482], [-2.54, -7.143, 9.497], [-5.112, -3.581, 9.495], [-5.139, -10.737, 9.517], [-1.28, -2.775, 9.527], [-2.52, -10.74, 9.549], [-3.828, -2.772, 9.604], [-3.834, -9.918, 9.606], [-3.834, -6.325, 9.618], [-3.847, -4.693, 11.327], [-3.848, -7.852, 11.403], [-3.838, -1.591, 11.431], [-6.373, -9.437, 11.439], [-6.366, -6.404, 11.46], [-1.267, -3.288, 11.486], [-1.285, -0.103, 11.502], [-2.997, -6.313, 12.59], [-3.012, -3.2, 12.608], [-2.985, -9.404, 12.622], [-0.435, -1.676, 12.62], [-5.532, -4.799, 12.638], [-5.536, -7.886, 12.691], [-2.999, -0.11, 12.715], [-2.165, -4.784, 13.754], [-4.689, -6.312, 13.771], [-4.702, -3.224, 13.775], [-2.163, -7.87, 13.784], [-2.15, -1.687, 13.787], [-4.695, -9.408, 13.805], [-4.715, -0.123, 13.814], [-6.427, -9.408, 16.08], [-3.861, -7.859, 16.078], [-6.425, -6.315, 16.068], [-3.869, -1.685, 16.075], [-1.313, -0.134, 16.085], [-3.862, -4.771, 16.065], [-1.314, -3.238, 16.069], [-4.708, -9.425, 18.36], [-2.154, -7.876, 18.361], [-4.71, -6.328, 18.36], [-2.154, -1.686, 18.359], [-4.708, -0.135, 18.359], [-2.155, -4.782, 18.36], [-4.71, -3.234, 18.359], [-2.995, -0.134, 19.514], [-2.996, -9.426, 19.516], [-5.551, -7.877, 19.515], [-2.998, -3.232, 19.514], [-0.442, -1.683, 19.514], [-2.997, -6.329, 19.516], [-5.553, -4.781, 19.515], [-6.393, -9.426, 20.673], [-3.838, -7.878, 20.676], [-6.394, -6.331, 20.674], [-3.839, -1.681, 20.672], [-1.283, -0.134, 20.674], [-3.84, -4.78, 20.674], [-1.285, -3.231, 20.673], [-4.685, -9.42, 22.97], [-2.122, -7.887, 22.965], [-4.678, -6.332, 22.96], [-2.131, -1.667, 22.957], [-4.676, -0.124, 22.967], [-2.124, -4.782, 22.95], [-4.674, -3.215, 22.955]]}, "structure_relaxed_in_r2scan": {"lattice_angstrom": [[-5.11, 0.0, 0.0], [-2.555, -10.84, 0.0], [0.398, 0.71, 39.058]], "species": ["Ti", "Ti", "Ti", "Ti", "Ti", "Ti", "Ti", "C", "C", "C", "C", "C", "C", "C", "Ti", "Ti", "Ti", "Ti", "Ti", "Ti", "Ti", "N", "N", "N", "B", "N", "B", "B", "B", "B", "B", "N", "N", "N", "B", "N", "B", "B", "N", "N", "B", "N", "N", "B", "B", "N", "N", "N", "B", "B", "N", "B", "B", "N", "B", "B", "N", "B", "B", "B", "B", "N", "B", "N", "N", "B", "N", "N", "N", "B", "B", "N", "N", "B", "N", "B", "B", "N", "B", "N", "N", "N", "N", "N", "N", "N", "N", "B", "B", "B", "B", "B", "B", "N", "N", "N", "N", "N", "N", "B", "B", "B", "B", "B", "B", "N", "N", "N", "N", "N", "N", "B", "B", "B", "B", "B", "B", "N", "N", "N", "N", "N", "N", "B", "B", "B", "B", "B", "B", "N", "N", "N", "N", "N", "N", "B", "B", "B", "B", "B", "B", "N", "N", "N", "N", "N", "N", "B", "B", "B", "B", "B", "B", "N", "B", "N", "B", "N", "B", "N", "B", "N", "B", "N", "B", "N", "N", "N", "B", "N", "B", "B", "N", "N", "B", "B", "B", "B", "B", "N", "N", "B", "B", "N", "N", "B", "B", "N", "N", "B", "B", "N", "N", "N", "N", "B", "B", "N", "B", "B", "N", "N", "N", "B", "B", "B", "B", "B", "N", "B", "N", "N", "N", "Ti", "Ti", "Ti", "Ti", "Ti", "Ti", "Ti", "C", "C", "C", "C", "C", "C", "C", "Ti", "Ti", "Ti", "Ti", "Ti", "Ti", "Ti", "Al", "Al", "Al", "Al", "Al", "Al", "Al", "Ti", "Ti", "Ti", "Ti", "Ti", "Ti", "Ti", "C", "C", "C", "C", "C", "C", "C", "Ti", "Ti", "Ti", "Ti", "Ti", "Ti", "Ti", "Al", "Al", "Al", "Al", "Al", "Al", "Al"], "cartesian_positions_angstrom": [[-4.237, -5.435, -13.833], [-1.695, -3.879, -13.788], [-1.688, -6.987, -13.806], [-4.229, -2.344, -13.787], [-4.263, -8.541, -13.796], [-1.71, -0.794, -13.766], [-6.779, -10.093, -13.781], [-5.94, -5.424, -12.711], [-0.84, -2.349, -12.67], [-3.41, -10.104, -12.66], [-3.401, -3.893, -12.62], [-3.41, -6.992, -12.642], [-5.948, -8.523, -12.627], [-3.396, -0.791, -12.593], [-2.548, -5.447, -11.498], [-2.568, -8.566, -11.522], [-5.117, -0.828, -11.47], [-5.104, -3.922, -11.444], [-5.105, -6.931, -11.462], [-2.551, -2.334, -11.421], [-5.107, -10.022, -11.387], [-2.543, -0.944, -9.626], [-5.102, -8.228, -9.649], [-2.542, -4.521, -9.618], [-3.878, -5.324, -9.564], [-2.549, -8.168, -9.538], [-1.229, -5.334, -9.544], [-3.813, -8.984, -9.475], [-3.867, -1.739, -9.502], [-6.398, -9.002, -9.498], [-1.238, -1.72, -9.47], [-5.104, -0.895, -9.466], [-5.108, -4.466, -9.475], [-3.841, -6.335, -8.337], [-2.556, -7.209, -8.338], [-6.38, -6.34, -8.332], [-5.109, -7.221, -8.323], [-2.549, -3.611, -8.331], [-3.825, -2.713, -8.295], [-3.83, -9.952, -8.292], [-5.107, -10.847, -8.31], [-6.382, -9.955, -8.296], [-1.275, -2.708, -8.292], [-2.549, -10.824, -8.278], [-5.106, -3.586, -8.278], [-2.557, -4.532, -7.042], [-5.106, -8.128, -7.041], [-2.553, -8.124, -7.03], [-3.831, -5.428, -7.032], [-1.276, -5.425, -7.03], [-2.556, -0.899, -7.022], [-3.831, -9.029, -7.014], [-6.383, -9.03, -7.021], [-5.106, -4.522, -7.004], [-3.825, -1.807, -7.012], [-1.284, -1.802, -7.009], [-5.11, -0.9, -6.999], [-2.543, -7.231, -5.747], [-2.557, -3.619, -5.757], [-5.099, -7.225, -5.752], [-5.117, -10.832, -5.75], [-6.376, -6.326, -5.75], [-7.668, -10.832, -5.736], [-3.821, -6.33, -5.754], [-3.831, -2.715, -5.741], [-5.114, -3.612, -5.736], [-6.389, -9.924, -5.74], [-1.285, -2.71, -5.742], [-3.842, -9.93, -5.742], [-1.28, -5.42, -4.47], [-3.837, -1.804, -4.468], [-2.563, -4.522, -4.476], [-2.558, -0.897, -4.474], [-3.843, -5.422, -4.472], [-2.562, -8.132, -4.466], [-6.391, -9.026, -4.463], [-1.283, -1.806, -4.466], [-5.116, -8.124, -4.474], [-3.842, -9.03, -4.467], [-5.117, -0.9, -4.467], [-5.115, -4.516, -4.468], [-1.278, -2.71, -3.194], [-3.832, -9.936, -3.194], [-3.832, -2.71, -3.194], [-6.387, -9.936, -3.194], [-6.387, -6.323, -3.194], [-3.832, -6.323, -3.194], [0.0, 0.0, -3.194], [-2.555, -7.227, -3.194], [-2.555, 0.0, -3.194], [-5.11, -7.227, -3.194], [-5.11, -3.613, -3.194], [-2.555, -3.613, -3.194], [-5.11, -0.903, -1.916], [-2.555, -8.13, -1.916], [-2.555, -0.903, -1.916], [-5.11, -8.13, -1.916], [-5.11, -4.517, -1.916], [-2.555, -4.517, -1.916], [-6.387, -9.033, -1.916], [-1.278, -5.42, -1.916], [-3.832, -9.033, -1.916], [-3.832, -5.42, -1.916], [-3.832, -1.807, -1.916], [-1.278, -1.807, -1.916], [-6.387, -9.936, -0.639], [-6.387, -6.323, -0.639], [-3.832, -9.936, -0.639], [-3.832, -6.323, -0.639], [-3.832, -2.71, -0.639], [-1.278, -2.71, -0.639], [-5.11, -7.227, -0.639], [-5.11, -3.613, -0.639], [-2.555, -7.227, -0.639], [-2.555, -3.613, -0.639], [-2.555, 0.0, -0.639], [0.0, 0.0, -0.639], [-5.11, -8.13, 0.639], [-5.11, -4.517, 0.639], [-2.555, -8.13, 0.639], [-2.555, -4.517, 0.639], [-2.555, -0.903, 0.639], [-5.11, -0.903, 0.639], [-3.832, -5.42, 0.639], [-3.832, -1.807, 0.639], [-1.278, -5.42, 0.639], [-1.278, -1.807, 0.639], [-3.832, -9.033, 0.639], [-6.387, -9.033, 0.639], [-3.832, -6.323, 1.916], [-3.832, -2.71, 1.916], [-6.387, -6.323, 1.916], [-1.278, -2.71, 1.916], [-3.832, -9.936, 1.916], [-6.387, -9.936, 1.916], [-2.555, -3.613, 1.916], [-2.555, 0.0, 1.916], [-5.11, -3.613, 1.916], [0.0, 0.0, 1.916], [-2.555, -7.227, 1.916], [-5.11, -7.227, 1.916], [-2.555, -4.517, 3.194], [-2.555, -0.903, 3.194], [-5.11, -4.517, 3.194], [-5.11, -0.903, 3.194], [-2.555, -8.13, 3.194], [-5.11, -8.13, 3.194], [-1.278, -1.807, 3.194], [-3.832, -9.033, 3.194], [-3.832, -1.807, 3.194], [-6.387, -9.033, 3.194], [-1.278, -5.42, 3.194], [-3.832, -5.42, 3.194], [-6.394, -9.937, 4.467], [-5.112, -3.609, 4.468], [-6.387, -6.326, 4.465], [-5.106, -7.227, 4.465], [-3.833, -6.316, 4.473], [-2.556, -10.842, 4.472], [-1.283, -2.709, 4.47], [-2.559, -7.23, 4.474], [-3.834, -2.704, 4.474], [-2.56, -3.609, 4.464], [-3.832, -9.942, 4.472], [-5.115, -10.836, 4.47], [-2.555, -4.507, 5.742], [-5.108, -8.135, 5.737], [-5.112, -4.516, 5.741], [-6.389, -9.037, 5.738], [-2.565, -8.145, 5.744], [-3.83, -5.411, 5.748], [-1.282, -5.421, 5.735], [-5.107, -0.905, 5.755], [-2.553, -0.903, 5.752], [-1.275, -1.806, 5.749], [-3.838, -9.045, 5.751], [-3.831, -1.804, 5.755], [-5.108, -7.229, 7.002], [-2.562, -7.233, 7.01], [-6.389, -6.326, 7.0], [-6.392, -9.944, 7.005], [-2.554, -3.607, 7.017], [-5.117, -3.612, 7.015], [-3.835, -6.325, 7.023], [-1.28, -2.698, 7.034], [-5.112, -10.844, 7.031], [-2.558, -10.842, 7.032], [-3.836, -2.716, 7.04], [-3.834, -9.948, 7.046], [-6.389, -9.006, 8.275], [-1.282, -5.409, 8.28], [-5.114, -4.535, 8.294], [-2.562, -8.136, 8.294], [-5.11, -8.127, 8.289], [-2.554, -4.529, 8.292], [-3.831, -5.423, 8.31], [-3.837, -1.8, 8.319], [-5.106, -0.907, 8.34], [-3.838, -9.028, 8.333], [-1.278, -1.788, 8.342], [-2.564, -0.917, 8.332], [-6.386, -9.884, 9.474], [-6.39, -6.322, 9.469], [-5.146, -7.141, 9.467], [-2.542, -3.577, 9.496], [-2.516, -7.165, 9.5], [-5.124, -3.564, 9.48], [-5.155, -10.748, 9.539], [-1.279, -2.744, 9.543], [-2.505, -10.738, 9.564], [-3.836, -2.8, 9.642], [-3.843, -9.938, 9.623], [-3.838, -6.372, 9.625], [-3.833, -4.63, 11.38], [-3.833, -7.786, 11.417], [-3.836, -1.544, 11.463], [-6.39, -9.381, 11.447], [-6.378, -6.281, 11.472], [-1.26, -3.185, 11.522], [-1.281, -0.057, 11.496], [-2.99, -6.246, 12.593], [-2.992, -3.137, 12.624], [-2.984, -9.348, 12.621], [-0.42, -1.606, 12.638], [-5.529, -4.72, 12.66], [-5.544, -7.805, 12.666], [-2.998, -0.041, 12.715], [-2.16, -4.709, 13.781], [-4.674, -6.251, 13.765], [-4.678, -3.158, 13.797], [-2.156, -7.798, 13.786], [-2.142, -1.606, 13.803], [-4.689, -9.333, 13.788], [-4.703, -0.052, 13.834], [-6.469, -9.347, 16.084], [-3.89, -7.804, 16.082], [-6.463, -6.26, 16.071], [-3.911, -1.625, 16.088], [-1.352, -0.07, 16.092], [-3.892, -4.714, 16.078], [-1.351, -3.171, 16.079], [-4.706, -9.369, 18.376], [-2.151, -7.821, 18.373], [-4.707, -6.273, 18.374], [-2.151, -1.629, 18.374], [-4.705, -0.078, 18.372], [-2.152, -4.726, 18.372], [-4.705, -3.176, 18.373], [-2.995, -0.079, 19.528], [-2.994, -9.372, 19.531], [-5.551, -7.823, 19.528], [-2.996, -3.178, 19.528], [-0.44, -1.628, 19.53], [-2.996, -6.273, 19.529], [-5.551, -4.726, 19.527], [-6.395, -9.372, 20.686], [-3.839, -7.823, 20.685], [-6.395, -6.276, 20.683], [-3.84, -1.628, 20.684], [-1.284, -0.08, 20.684], [-3.84, -4.726, 20.686], [-1.285, -3.177, 20.681], [-4.654, -9.379, 22.979], [-2.083, -7.834, 22.979], [-4.634, -6.288, 22.969], [-2.1, -1.631, 22.975], [-4.635, -0.084, 22.986], [-2.082, -4.733, 22.965], [-4.631, -3.172, 22.974]]}}], "notes_on_the_results": {"notes": ["the search could add or remove atoms at the chemical potentials given, as if from a reservoir, and the interface energy includes what that gained; had the two crystals been their only source, with pure elements left over, the same cells would give 2.82 J/m², or less if those elements reacted in turn"]}, "run_times": ["structure search with the learned potential PET-MAD, 2 runs (183 to 269 atoms): 888 to 1,825 s each on 16 vCPUs (AMD EPYC).", "r²SCAN relaxation in our DFT code (269 atoms): 742 s on 16 vCPUs (Intel Xeon).", "r²SCAN single point in our DFT code (269 atoms): 3,267 s on 16 vCPUs (Intel Xeon)."]}